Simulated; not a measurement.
{"material": "P-3m1 Ni₂In₃(01-11) on Fm-3m TiC(100)", "family": "joints between two conductors", "design": {"substrate": "TiC", "film": "Ni2In3", "fit": 1}, "method": "One abrupt interface between two stoichiometric slabs in vacuum, at 0 K, with the film strained to the substrate. Indices are on the axes of each space group's standard setting. Each crystal was relaxed beforehand in r²SCAN+rVV10 in VASP. The learned potential PET-MAD ranked its faces and endings, and with D3 chose the arrangement, and but for magnetic metals and some other magnets set the film's thinning and inner displacements and each slab's far face, which DFT holds as they are. r²SCAN+rVV10 in our DFT code (PAW, 480 eV, dipole correction) relaxed up to 6 Å on each side of the interface, and the same atoms of each slab alone, for up to three pairs of endings. The values are those of the pair with the highest work of separation less the cost of its two cuts, which is the potential's less what the bare slabs gain in DFT.", "check_against_measurements": {"summary": "The works were compared with published values for 30 pairs. The 6 pairs of solid elements, whose values rest on estimated surface energies, were 0.27 J/m² off (root mean square), but the 24 of a metal on a carbide, nitride or boride, mostly measured as liquid drops and then raised by 28% (the median by which the solid metals' calculated surface energies exceed their liquids' measured surface tensions), were 1.3 J/m² too high on average, and their differences hardly beat predicting none (1.15 against 1.26 J/m²). The work functions of 41 faces, nearly all of elements, were 0.31 eV off, and 0.11 eV too low on average. Works between other compounds, and the distance, are unchecked. About a fifth of the library was added after this comparison: most of its magnets, ordered alloys and semimetals, every crystal of over 24 atoms, and those with Pr, Nd or a noble gas.", "properties": {"work of separation": {"bar": "missed, with an error in a change of 1.18 J/m², against a bar of 0.45 and 1.44 for predicting no change", "least_change_taken_as_resolved": "1.45 J/m²"}, "contact potential": {"bar": "missed, with an error in a change of 0.41 eV, against a bar of 0.30 and 0.82 for predicting no change", "least_change_taken_as_resolved": "0.45 eV"}}}, "warnings": ["Nothing tests how far the two crystals would react in time, or whether this interface could be grown. Other faces, endings or oxygen contents can give very different values."], "substrate": {"formula": "TiC", "space_group": "Fm-3m", "lattice_lengths_A": [4.326, 4.326, 4.326], "face": "(100)", "cells_in_the_ending": 1, "outer_planes_before_relaxing": "TiC, TiC at 2.2 Å", "on_the_relaxed_bare_face": "each element's outermost atom lies at a depth of 0.0 Å for C and 0.1 Å for Ti", "bare_work_function_eV": 4.64}, "film": {"formula": "Ni2In3", "space_group": "P-3m1", "lattice_lengths_A": [4.377, 4.377, 5.264], "face": "(01-11)", "cells_in_the_ending": 1, "outer_planes_before_relaxing": "In, Ni at 0.4 Å, In at 1.0 Å, Ni at 1.6 Å", "on_the_relaxed_bare_face": "each element's outermost atom lies at a depth of 0.0 Å for In and 0.4 Å for Ni", "note": "The lattice lengths are the unstrained crystal's, and the bare levels the strained film's.", "bare_work_function_eV": 4.3}, "fit": "1 cell of Ni₂In₃(01-11) on 3 of TiC(100), with [2-1-10] along [001], in 28.1 Å² and 56 atoms; the film is strained by +0.0% and −1.2% in the plane and +0.7% along its normal", "values": {"work_of_separation_J_per_m2": 2.47, "shortest_distance_across_A": 1.93, "contact_potential_eV": -0.34}, "standard_errors": {}, "definitions": {"work_of_separation_J_per_m2": "The energy to part the interface into two relaxed slabs, with the film still strained.", "shortest_distance_across_A": "The shortest distance between an atom of the substrate and one of the film.", "contact_potential_eV": "The film's work function less the substrate's, on the bare faces that join."}, "search": ["the learned potential PET-MAD, with D3's dispersion, relaxed 32 placings, and has a work of separation of 2.72 J/m² for this one", "TiC ends, before relaxing and in one cell of its face, in TiC, TiC at 2.2 Å", "Ni₂In₃ ends, before relaxing and in one cell of its face, in In, Ni at 0.4 Å, In at 1.0 Å, Ni at 1.6 Å"], "other_endings": [], "bonding": "shortest distance across 1.93 Å (Ni–C, the film's atom first); contacts within 1.17 times their covalent radii and 0.7 Å of both atoms' shortest: Ni–C 3.6 per nm² at 1.93 Å, In–C 7.1 per nm² at 2.23–2.46 Å, In–Ti 7.1 per nm² at 2.85–2.92 Å", "structure": {"cell_A": [[3.059, 3.059, 0.0], [-6.118, 3.059, 0.0], [0.0, 0.0, 38.4]], "symbols": "Ti C Ti C Ti C Ti C Ti C Ti C Ti C Ti C Ti C Ti C Ti C Ti C Ti C Ti C Ti C Ti C Ti C Ti C In Ni In Ni In In Ni In Ni In In Ni In Ni In In Ni In Ni In", "substrate_atoms": 36, "positions_from_the_learned_potential_A": [[-1.53, 4.59, 7.47], [-3.06, 3.06, 7.37], [-3.06, 3.06, 9.56], [-1.53, 4.59, 9.55], [-1.53, 4.59, 11.71], [-3.06, 3.06, 11.7], [-3.06, 3.06, 13.86], [-1.53, 4.59, 13.87], [-1.54, 4.6, 16.02], [-3.06, 3.06, 16.02], [-3.06, 3.06, 18.06], [-1.53, 4.59, 18.2], [1.53, 1.53, 7.47], [3.06, 3.06, 7.37], [-0.0, 0.0, 9.56], [1.53, 1.53, 9.55], [1.53, 1.53, 11.71], [-3.06, 6.12, 11.7], [-6.12, 3.06, 13.86], [-4.59, 4.59, 13.87], [-4.59, 4.59, 16.01], [-3.06, 6.11, 16.06], [-0.01, 0.01, 18.18], [1.52, 1.53, 18.23], [-1.53, 1.53, 7.47], [-0.0, 3.06, 7.37], [-0.0, 3.06, 9.56], [-1.53, 1.53, 9.55], [-1.53, 1.53, 11.71], [-0.0, 3.06, 11.7], [-0.0, 3.06, 13.86], [-1.53, 1.53, 13.87], [-1.52, 1.52, 16.0], [0.0, 3.05, 16.04], [0.01, 3.05, 18.08], [-1.53, 1.52, 18.13], [0.11, 2.95, 31.03], [-0.36, 0.36, 30.53], [-3.92, 3.91, 30.39], [-1.54, 4.6, 29.56], [-1.93, 1.92, 29.16], [-3.02, 6.07, 28.01], [-3.41, 3.41, 27.64], [-0.91, 3.96, 27.07], [-1.48, 1.48, 26.44], [1.2, 1.85, 26.1], [-2.98, 2.97, 24.92], [-0.3, 3.36, 24.59], [-0.82, 0.81, 24.04], [-4.45, 4.45, 23.36], [-1.79, 4.84, 22.91], [0.12, 2.93, 22.0], [-0.24, 0.24, 21.6], [-4.11, 4.11, 20.55], [-1.47, 4.53, 20.12], [-1.84, 1.84, 20.31]], "relaxed_positions_A": [[-1.53, 4.59, 7.47], [-3.06, 3.06, 7.37], [-3.06, 3.06, 9.56], [-1.53, 4.59, 9.55], [-1.53, 4.59, 11.71], [-3.06, 3.06, 11.7], [-3.06, 3.06, 13.86], [-1.53, 4.59, 13.87], [-1.54, 4.6, 16.01], [-3.07, 3.07, 16.03], [-3.07, 3.07, 18.06], [-1.53, 4.59, 18.21], [1.53, 1.53, 7.47], [3.06, 3.06, 7.37], [-0.0, 0.0, 9.56], [1.53, 1.53, 9.55], [1.53, 1.53, 11.71], [-3.06, 6.12, 11.7], [-6.12, 3.06, 13.86], [-4.59, 4.59, 13.87], [-4.59, 4.59, 16.0], [-3.06, 6.12, 16.05], [-0.01, 0.01, 18.17], [1.52, 1.54, 18.24], [-1.53, 1.53, 7.47], [-0.0, 3.06, 7.37], [-0.0, 3.06, 9.56], [-1.53, 1.53, 9.55], [-1.53, 1.53, 11.71], [-0.0, 3.06, 11.7], [-0.0, 3.06, 13.86], [-1.53, 1.53, 13.87], [-1.53, 1.53, 15.99], [0.0, 3.06, 16.03], [0.0, 3.06, 18.08], [-1.52, 1.52, 18.14], [0.13, 2.92, 31.09], [-0.33, 0.33, 30.59], [-3.89, 3.89, 30.45], [-1.51, 4.57, 29.62], [-1.9, 1.9, 29.22], [-3.0, 6.05, 28.07], [-3.39, 3.38, 27.7], [-0.89, 3.94, 27.13], [-1.46, 1.45, 26.5], [1.23, 1.83, 26.16], [-2.97, 2.96, 24.97], [-0.28, 3.34, 24.64], [-0.81, 0.8, 24.09], [-4.46, 4.46, 23.42], [-1.8, 4.85, 22.96], [0.12, 2.93, 22.03], [-0.25, 0.24, 21.63], [-4.1, 4.1, 20.6], [-1.47, 4.52, 20.14], [-1.85, 1.84, 20.33]], "largest_force_eV_per_A": 0.011}, "run_times": ["structure search with the learned potential PET-MAD and D3 (56 atoms): 97 s on 16 vCPUs (AMD EPYC).", "r²SCAN+rVV10 relaxation of a slab in our DFT code, 3 runs (20 to 56 atoms): 41 to 175 s each on 16 vCPUs (Intel Xeon).", "r²SCAN+rVV10 single point of a slab in our DFT code, 3 runs (20 to 56 atoms): 31 to 182 s each on 16 vCPUs (Intel Xeon)."]}